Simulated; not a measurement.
{"formula": "PdGeO4", "space_group": "C2/m", "property": "point defect", "of": {"defect": "Cl on O's site", "site": ["O", "4i", 0.1097, 0, 0.3792]}, "method": {"name": "r²SCAN+rVV10 supercell at one k-point, searched from several starting structures in PBEsol, relaxed in VASP, given its energies by single points in our DFT code, corrected for its size, and set against HSE06's band edges", "program": "VASP 6.6.1 for the supercells' structures, with our DFT code for their energies, our DFT code for the band edges and the permittivity, and pydefect 0.10.1 for the correction", "known_error": "Twenty donors' levels were 0.15 eV from measured ones on average, but the seven deeper than 0.1 eV were 0.4 off and the worst 1.4; formation energies were 0.5 eV off for Schottky and Frenkel pairs, nearly all in halides, and a like calculation of neutral oxygen vacancies was 0.8 eV off. All those tests but the oxygen vacancies' had VASP's energies for the supercells, and not our DFT code's. The cells weren't relaxed again in our DFT code, which would usually change the energies only slightly."}, "notes": ["Charges from +1 to −1 were calculated, in a supercell of 72 atoms whose images lie 9.9 Å apart. There, at one mean-value k-point, away from Γ, VASP relaxed eleven defect structures with PBEsol, and then, with r²SCAN+rVV10, the best at each charge that the defect held. A relaxation stops, often at its first step in the second functional, once it is predicted to gain under 4 meV more in the first or 8 meV in the second, and that gain is counted. One that runs out of steps may have up to 50 meV left. The size correction (after Kumagai and Oba) uses a static permittivity of 3.7 to 14.9 by axis. Of two sites it is on the one that is lowest at a charge of +1, by 0.12 eV in PBEsol. Its other charges were started only there, and on another site its levels may differ.", "Only the nearest neighbours are listed, so longer bonds may be left out. In such a compound of Pd, HSE06's gap may be too wide as well as too narrow, and the levels' depths err with it. The edges' error also passes into the formation energies of charged states, and of those with a shallow or localised carrier.", "The remaining notes are on the crystal's structure and ground state.", "In our tests on compounds of Rh, Ir, Pd, Pt or Au with oxygen or a halogen, the gap in r²SCAN+rVV10 was typically 30 to 50% narrower than HSE06's, which may itself be too wide."], "caution": "Some of these results are doubtful; see the notes after them.", "structure": {"cell": {"a": 8.943, "b": 2.937, "c": 5.132, "beta": 101}, "sites": [["Pd", "2a", 0, 0, 0], ["Ge", "2d", 0, 0.5, 0.5], ["O", "4i", 0.1097, 0, 0.3792], ["O", "4i", 0.3891, 0, 0.1441]], "relaxed_in": "r²SCAN+rVV10", "starting_structure": "a calculated one from the Alexandria database"}, "values": {"host_band_gap_eV": 3.11, "stable_charges": [1, 0], "further_charges_may_be_stable": true, "transition_levels": [{"charges": "+1/0", "above_valence_band_eV": null, "below_conduction_band_eV": null}], "formation_energy_with_fermi_level_at_valence_band_top_eV": {"+1": 0.22, "0": null}, "formation_energy_with_fermi_level_in_mid_gap_eV": 1.78, "growth_for_these_energies": {"chemical_potentials_from_elements_at_0_K_eV": {"Cl": -1.2, "O": -0.27}, "in_equilibrium_with": ["the phases into which the crystal would decompose, in its place", "Cl₂ gas at 1000 K and 1 bar", "solid PdO₂ (structure by analogy)", "solid Pd₂O₃ from OQMD"]}, "unpaired_electrons": {"+1": 0, "0": 1}}, "ground_state": {"method": "r²SCAN+rVV10", "program": "our DFT code", "energy_above_hull_meV_per_atom": 95, "magnetic_order": "none"}, "notes_on_the_results": {"notes": ["Aligned by the mean electrostatic potential, HSE06's valence-band top lies 0.95 eV below r²SCAN+rVV10's, and its conduction-band bottom 0.36 eV above r²SCAN+rVV10's, whose gap is 1.79 eV with the supercell's settings. Unless it is said below, a deep level stays put while those edges move, so its depth changes by that edge's shift.", "The formation energies and levels are from single points in our DFT code with r²SCAN+rVV10, at the same k-point, on the structures that VASP relaxed: the perfect cell's and the defect's at charges of +1, 0 and −1, and also as the trapped electron distorts it. The elements' energies are our DFT code's too, as the chemical potentials are. The structures, the spins, the orbitals that decide which states count and the relaxation that follows a capture are VASP's. So are r²SCAN's own gap and band edges above.", "It isn't known whether the defect can turn negative.", "At a charge of +1, it has 1 Pd at 2.27 Å, 2 Ge at 2.43 Å and 3 O at 2.68 Å, where O had 2 Ge at 1.93 Å and 1 Pd at 2.01 Å, and lies 0.4 Å off the site. At a charge of 0 the defect has the localised electron. 44% of its orbital is on one Pd, with 15% on one O and 12% on one Cl nearby. The Pd's 5 bonds to O, of 1.97 to 2.01 Å, lengthen by between 0.01 and 0.16 Å, and its bond to Cl, of 2.27 Å, lengthens by 0.13 Å.", "By these energies the crystal can't form from O₂ at 1000 K and 1 bar (−1.10 eV for O), so, of the growths that its competing phases allow, the one that needs the least of that gas is taken, whether or not it is the best. These energies put the crystal 95 meV per atom above its competing phases of other formulas, so it is taken as level with them, which narrows the chemical potentials' range or fixes them.", "The following capture's numbers are only for information, and aren't settled, since the energy of one of its two charges isn't. At a charge of 0 the defect can capture a hole from the valence-band top, which frees 2.15 eV. The atoms then move, by 1.5 amu^½ Å in mass-weighted distance, and give 0.58 eV to phonons, so the emission peaks at 1.57 eV. Of that relaxation, 0.17 eV is the correction for the cell's size, mostly for the ions' polarisation beyond it. The motion and its forces are only those within the cell. By the forces that set off that motion, the phonons' mean energy is 51 meV, and so the Huang–Rhys factor is 11. That makes the band 0.41 eV wide at half its height in the cold, and 0.47 eV at 300 K. The two states' parabolas cross 1.1 eV up, which is the classical barrier to capture without light. Any error in HSE06's gap passes into these energies.", "At a charge of −1 the extra electrons spread widely from each of the search's usual starting structures that settled in PBEsol, whose conduction band lies too low. So four distorted starting structures were relaxed again at a k-point where that band lies 0.10 eV higher. None gave a settled structure with those electrons localised in the gap. A DX centre isn't ruled out.", "At a charge of 0 the electron is loosely trapped. In our tests such ones came out up to 1.1 eV deeper than in HSE06, so that charge's energy and levels aren't settled.", "These numbers aren't settled, and are only for information. With the Fermi level at the valence-band top, the formation energy came out at 2.37 eV at a charge of 0. A localised carrier's energy is from an orbital of the distorted cell without it, and moves with its band edge from r²SCAN to HSE06. Counted from the valence-band top, the runs put the level (+1/0) at 2.15 eV.", "No growth is in equilibrium with so unstable a crystal. Its own atoms' chemical potentials are on average 0.09 eV higher than those that are used, and one element's may be many times that, which would shift the formation energies, but not the levels. The supercell's shape and volume were held, and the strain around this Cl reaches its images, so the formation energies may be too high or too low."]}, "run_times": {"this_property": ["Our DFT code, r²SCAN single point, 2 runs (6 atoms): 5 s (128 k-points) and 9 s (648 k-points) on 4 vCPUs (AMD EPYC).", "Our DFT code, r²SCAN single point with band energies, 3 runs (6 atoms, 128 k-points): from 6 s (bands at 45 k-points) to 8 s (bands at 235 k-points) on 4 vCPUs (AMD EPYC), summing to 20 s.", "Our DFT code, HSE06 single point with band energies (6 atoms, 128 k-points, bands at 4 k-points): 43 s on 16 vCPUs (AMD EPYC).", "Our DFT code, r²SCAN single point with band energies (6 atoms, 288 k-points, bands at 4 k-points): 7 s on 4 vCPUs (AMD EPYC).", "Our DFT code, r²SCAN DFPT Γ-point phonons, permittivity and Born charges with their ground state (6 atoms, 240 k-points, further k-points of its own for the field's response): 17 s on 16 vCPUs (AMD EPYC).", "pydefect, finite-size charge corrections, 16 runs: 2 to 4 s each on 4 vCPUs, summing to 44 s.", "Our DFT code, r²SCAN+rVV10 single point, 5 runs (72 atoms, 1 k-point): from 34 s to 5.1 min (spin-polarised) on 4 vCPUs (Intel Xeon), summing to 8.8 min.", "Our DFT code, r²SCAN+rVV10 single point with band energies, 2 runs (6 atoms, 288 k-points): 9 s (bands at 4 k-points) and 19 s (bands at 22 k-points) on 4 vCPUs (Intel Xeon).", "Its runs, timed or not, include those on the perfect crystal, and any on an element, but not those behind its hull of competing phases."]}}